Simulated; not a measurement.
{"formula": "Sc4Ru2PtIn", "space_group": "R-3m", "property": "orbital make-up of the electronic states", "method": {"name": "r²SCAN, with Löwdin's projections of the states", "program": "our DFT code", "known_error": "In our tests on 61 crystals, our DFT code and VASP agreed within 0.05 eV on a centre and 1 point on a share nine times in ten, but another choice of orbitals often changes a share by 10 to 60% of itself, and typically moves a centre by 0.1 eV, or by 0.3 for an early metal's d and 0.7 for a metal's p."}, "notes": ["Our DFT code projects the states on free atoms' orbitals, made orthogonal by Löwdin's method, and our own script averages over energy, so counts and shares are approximate.", "A shell's centre is the mean energy of the middle 80% of its filled states, over all its element's atoms, and its marks are the means around their 10% and 90% points. Its count includes its share of the bonds, so a formally empty shell has one too.", "Energies are from the Fermi level, and states are counted down to −12 eV, or −17 for Sc 3d, In 5s and In 5p. A shell may have gaps between its marks, so its centre is a mean and needn't be a level. Weight in a distant band can pull a mark far out, and the centre too.", "Densities of states are of both spins, and are converged to about 5%, except beside narrow peaks and in dips. Those at the Fermi level are averaged over about 0.1 eV, so beside a steep edge they take in its tail.", "The rest of the states lies in shells that aren't named, such as most elements' outer s, or in no orbital, as between the atoms. Most metals' empty p shells aren't projected on, so their neighbours' counts and shares take in part of that weight.", "The d shell of Sc is wide enough to take in part of the neighbours' states, so its weight in the filled states and at the Fermi level can be too high.", "These states are calculated without spin–orbit coupling, which would split In 5p and Pt 5d."], "structure": {"cell": {"a": 4.646, "c": 22.958}, "sites": [["Sc", "6c", 0, 0, 0.1196], ["Sc", "6c", 0, 0, 0.3713], ["Ru", "6c", 0, 0, 0.2494], ["Pt", "3a", 0, 0, 0], ["In", "3b", 0, 0, 0.5]], "relaxed_in": "r²SCAN", "starting_structure": "a calculated one from the Alexandria database"}, "values": {"filled_shells": {"Sc 3d": {"electrons_per_atom": 1.8, "centre_eV": -2.22, "lower_mark_eV": -4.6, "upper_mark_eV": -0.4}, "Ru 4d": {"electrons_per_atom": 7.5, "centre_eV": -2.0, "lower_mark_eV": -3.4, "upper_mark_eV": -1.2}, "Pt 5d": {"electrons_per_atom": 8.9, "centre_eV": -4.08, "lower_mark_eV": -4.5, "upper_mark_eV": -2.5}, "In 5s": {"electrons_per_atom": 1.2, "centre_eV": -6.44, "lower_mark_eV": -7.4, "upper_mark_eV": -3.4}, "In 5p": {"electrons_per_atom": 2.6, "centre_eV": -2.51, "lower_mark_eV": -4.2, "upper_mark_eV": -0.6}}, "states_at_the_fermi_level_per_eV_per_atom": 0.31, "mean_states_per_eV_per_atom_in_ranges_from_the_fermi_level": {"−1.5 to 0 eV": 0.54, "−0.3 to 0 eV": 0.49, "0 to 0.3 eV": 0.32, "0 to 1.5 eV": 0.67}, "shares_at_the_fermi_level_percent": {"Sc 3d": 42, "Ru 4d": 20, "In 5p": 10, "Pt 5d": 3, "In 5s": 1, "the rest": 23}, "states_at_the_fermi_level_per_eV_per_atom_of_its_element": {"Sc 3d": 0.26, "Ru 4d": 0.25, "Pt 5d": 0.085, "In 5s": 0.029, "In 5p": 0.26}}, "ground_state": {"method": "r²SCAN", "program": "our DFT code", "energy_above_hull_meV_per_atom": 81, "magnetic_order": "none"}, "notes_on_the_results": {"notes": ["Within 1.5 eV of the Fermi level the density of states, per eV and atom and averaged over about 0.1 eV, is highest (1.09) at +1.45 eV. Within 1.5 eV of the Fermi level it is lowest (0.30) at +0.05 eV."]}, "run_times": {"this_property": ["Our DFT code, r²SCAN single point with density of states (8 atoms, 9×9×9 k-mesh, 17×17×17 k-mesh for the density of states): 28 s on 16 vCPUs (AMD EPYC)."]}}